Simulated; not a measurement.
{"formula": "CaAl4Si2O10(OH)2", "space_group": "Cc", "property": "electric field gradients and quadrupole couplings", "method": {"name": "r²SCAN", "program": "dft", "known_error": "In our tests on 74 crystals, 83 quadrupole couplings of various elements lay typically 10% from the measured ones, and within 25% four times in five, though small ones can be far off."}, "notes": ["The gradients are for atoms at rest. Vzz is the tensor's principal value of largest size. A coupling is the size of eQVzz/h, for the isotope's tabulated quadrupole moment Q (Stone, IAEA, INDC(NDS)-0833, 2021). A site's number counts its element's sites in the structure's order.", "Our tests had no ²H. Where water or a CH₃, NH₃ or NH₄ group turns, a measured coupling is an average, and can be far smaller.", "The remaining notes are on the crystal's structure and ground state.", "The gap in r²SCAN is typically 20 to 30% too narrow, by our tests."], "caution": "Some of these results are doubtful; see the notes after them.", "values": {"sites": {"Ca": {"Vzz_1e21_V_per_m2": -0.84, "asymmetry": 0.72, "isotope": "43Ca", "quadrupole_coupling_size_MHz": 0.829, "highest_NQR_line_MHz": 0.168}, "Al1": {"Vzz_1e21_V_per_m2": -1.58, "asymmetry": 0.38, "Vzz_axis": "towards a neighbouring O", "isotope": "27Al", "quadrupole_coupling_size_MHz": 5.59, "highest_NQR_line_MHz": 1.63}, "Al2": {"Vzz_1e21_V_per_m2": 1.72, "asymmetry": 0.12, "Vzz_axis": "towards a neighbouring O", "isotope": "27Al", "quadrupole_coupling_size_MHz": 6.11, "highest_NQR_line_MHz": 1.83}, "Al3": {"Vzz_1e21_V_per_m2": -1.98, "asymmetry": 0.09, "Vzz_axis": "towards a neighbouring O", "isotope": "27Al", "quadrupole_coupling_size_MHz": 7.03, "highest_NQR_line_MHz": 2.1}, "Al4": {"Vzz_1e21_V_per_m2": -1.58, "asymmetry": 0.36, "Vzz_axis": "towards a neighbouring O", "isotope": "27Al", "quadrupole_coupling_size_MHz": 5.6, "highest_NQR_line_MHz": 1.64}, "H1": {"Vzz_1e21_V_per_m2": 4.39, "asymmetry": 0.05, "isotope": "2H", "quadrupole_coupling_size_MHz": 0.303, "highest_NQR_line_MHz": 0.231}, "H2": {"Vzz_1e21_V_per_m2": 4.39, "asymmetry": 0.05, "isotope": "2H", "quadrupole_coupling_size_MHz": 0.303, "highest_NQR_line_MHz": 0.231}, "Si1": {"Vzz_1e21_V_per_m2": -0.88, "asymmetry": 0.57}, "Si2": {"Vzz_1e21_V_per_m2": -0.89, "asymmetry": 0.69}, "O1": {"Vzz_1e21_V_per_m2": -4.35, "asymmetry": 0.23, "isotope": "17O", "quadrupole_coupling_size_MHz": 2.69, "highest_NQR_line_MHz": 0.8}, "O2": {"Vzz_1e21_V_per_m2": 12.6, "asymmetry": 0.46, "isotope": "17O", "quadrupole_coupling_size_MHz": 7.83, "highest_NQR_line_MHz": 2.26}, "O3": {"Vzz_1e21_V_per_m2": 5.78, "asymmetry": 0.8, "isotope": "17O", "quadrupole_coupling_size_MHz": 3.58, "highest_NQR_line_MHz": 0.978}, "O4": {"Vzz_1e21_V_per_m2": 5.19, "asymmetry": 0.99, "isotope": "17O", "quadrupole_coupling_size_MHz": 3.21, "highest_NQR_line_MHz": 0.851}, "O5": {"Vzz_1e21_V_per_m2": 5.08, "asymmetry": 0.98, "isotope": "17O", "quadrupole_coupling_size_MHz": 3.15, "highest_NQR_line_MHz": 0.835}, "O6": {"Vzz_1e21_V_per_m2": 5.24, "asymmetry": 0.82, "isotope": "17O", "quadrupole_coupling_size_MHz": 3.24, "highest_NQR_line_MHz": 0.884}, "O7": {"Vzz_1e21_V_per_m2": 5.06, "asymmetry": 0.94, "isotope": "17O", "quadrupole_coupling_size_MHz": 3.13, "highest_NQR_line_MHz": 0.837}, "O8": {"Vzz_1e21_V_per_m2": 5.2, "asymmetry": 0.82, "isotope": "17O", "quadrupole_coupling_size_MHz": 3.22, "highest_NQR_line_MHz": 0.877}, "O9": {"Vzz_1e21_V_per_m2": -5.33, "asymmetry": 0.98, "isotope": "17O", "quadrupole_coupling_size_MHz": 3.3, "highest_NQR_line_MHz": 0.876}, "O10": {"Vzz_1e21_V_per_m2": -4.36, "asymmetry": 0.23, "isotope": "17O", "quadrupole_coupling_size_MHz": 2.7, "highest_NQR_line_MHz": 0.801}, "O11": {"Vzz_1e21_V_per_m2": 12.6, "asymmetry": 0.46, "isotope": "17O", "quadrupole_coupling_size_MHz": 7.83, "highest_NQR_line_MHz": 2.26}, "O12": {"Vzz_1e21_V_per_m2": 5.79, "asymmetry": 0.79, "isotope": "17O", "quadrupole_coupling_size_MHz": 3.59, "highest_NQR_line_MHz": 0.982}}}, "structure": {"cell": {"a": 5.101, "b": 8.834, "c": 19.166, "beta": 95.6}, "sites": [["Ca", "4a", -0.0005, 0.0948, 0.0001], ["Al", "4a", 0.0359, 0.429, 0.1081], ["Al", "4a", 0.2504, 0.0828, 0.7502], ["Al", "4a", 0.2488, 0.4157, 0.75], ["Al", "4a", 0.4519, 0.2579, 0.8921], ["H", "4a", 0.1362, 0.1602, 0.1913], ["H", "4a", 0.3612, 0.3422, 0.3091], ["Si", "4a", 0.0452, 0.2415, 0.6049], ["Si", "4a", 0.4641, 0.0725, 0.3953], ["O", "4a", 0.038, 0.4463, 0.1976], ["O", "4a", 0.0453, 0.0668, 0.1982], ["O", "4a", 0.105, 0.245, 0.6897], ["O", "4a", 0.1371, 0.4008, 0.5714], ["O", "4a", 0.2106, 0.107, 0.5704], ["O", "4a", 0.2311, 0.2797, 0.0807], ["O", "4a", 0.2662, 0.3988, 0.9301], ["O", "4a", 0.2883, 0.2144, 0.4195], ["O", "4a", 0.3608, 0.0839, 0.9285], ["O", "4a", 0.3792, 0.2512, 0.8026], ["O", "4a", 0.4518, 0.4356, 0.3021], ["O", "4a", 0.4551, 0.0602, 0.3106]], "relaxed_in": "r²SCAN", "starting_structure": "a calculated one from the Materials Project"}, "ground_state": {"method": "r²SCAN", "program": "dft", "energy_above_hull_meV_per_atom": 0, "magnetic_order": "none"}, "notes_on_the_results": {"notes": ["By Löwdin's projections, Al2's p orbital along the axis of Vzz holds 0.39 electrons, and the two across it 0.41 each on average; Al3's p orbital along the axis of Vzz holds 0.41 electrons, and the two across it 0.40 each on average; Al4's p orbital along the axis of Vzz holds 0.40 electrons, and the two across it 0.39 each on average. These counts move charge from anions to cations, so they compare only between sites with like neighbours, and to about 0.03 electron. In our tests an imbalance of under 0.2 electron followed the gradient poorly.", "Where the asymmetry is near 1, Vzz's sign and axis say little."]}, "run_times": {"this_property": ["r²SCAN single point with electric field gradients (42 atoms, 96 k-points): 19 s on 16 vCPUs (AMD EPYC).", "r²SCAN single point (42 atoms, 96 k-points): 37 s on 16 vCPUs (AMD EPYC).", "Together these used 15 vCPU-minutes."]}}